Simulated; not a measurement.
{"formula": "GaCrV2O6", "space_group": "R3", "property": "effective masses", "method": {"name": "r²SCAN+U without spin–orbit coupling or phonons, as the bare bands' conductivity masses, averaged over each edge's carriers at 300 K", "program": "The DFT code and BoltzTraP2 26.3.1"}, "notes": ["A carrier's mass is the harmonic mean over directions.", "The distance to the next band is the least at one k-point, among the states within 0.1 eV of the edge.", "A density-of-states mass is that of one band with both spins which would hold as many carriers.", "The moments are held in their order, which a real crystal may have lost at 300 K. Another order, even of nearly the same energy, can halve or double a heavy mass.", "These masses can depend strongly on the U, and with the same U two codes differed by a quarter in one of our tests. Real carriers in such a crystal may hop as small polarons, which are left out.", "Coordinates of k are in the reciprocal axes of the conventional cell.", "The remaining notes are on the crystal's structure and ground state.", "In our tests on oxides, the gap in r²SCAN with a U missed measured ones by 0.5 eV on average, and was about as often too wide as too narrow.", "r²SCAN+U can choose the wrong magnetic order, or give one to a crystal that really has none."], "caution": "Some of these results are doubtful; see the notes after them.", "structure": {"cell": {"a": 5.023, "c": 13.663}, "sites": [["Ga", "3a", 0, 0, 0], ["Cr", "3a", 0, 0, 0.4925], ["V", "3a", 0, 0, 0.2905], ["V", "3a", 0, 0, 0.7952], ["O", "9b", 0.0315, 0.3586, 0.061], ["O", "9b", 0.032, 0.6729, 0.5616]], "relaxed_in": "r²SCAN+U (U = 1 eV on Cr and 1 eV on V)", "starting_structure": "a calculated one from the Alexandria database"}, "values": {"electron_mass_mₑ": 3.9, "electron_masses_by_direction_mₑ": {"in the ab plane": 5.7, "along c": 2.4}, "electron_density_of_states_mass_mₑ": 2.3, "effective_density_of_conduction_states_at_300_K_per_cm3": 9e+19, "conduction_bottom_at": "Γ", "distance_to_the_next_conduction_band_of_its_spin_eV": 0.26, "distance_to_the_conduction_bottom_of_the_other_spin_eV": 1.06, "hole_mass_mₑ": 6.5, "hole_masses_by_direction_mₑ": {"in the ab plane": 6.5, "along c": 6.5}, "hole_density_of_states_mass_mₑ": 8.5, "effective_density_of_valence_states_at_300_K_per_cm3": 6.2e+20, "valence_top_at": "near k = (0, 0.04, 0.46)", "distance_to_the_next_valence_band_of_its_spin_eV": 0.0, "distance_to_the_valence_top_of_the_other_spin_eV": 1.2}, "ground_state": {"method": "r²SCAN+U", "program": "dft", "energy_above_hull_meV_per_atom": 32, "magnetic_order": "ferrimagnetic"}, "notes_on_the_results": {"notes": ["The gap of these bands, 1.09 eV, is well under HSE06's, 2.61, but HSE06 can overstate the gaps of such compounds, so either may be the nearer.", "The remaining notes are on the crystal's structure and ground state.", "In rougher runs, whose k-points may differ, another magnetic order lies only 2.0 meV per Cr or V atom above the one that is given, and has a gap in r²SCAN+U that is about 0.4 eV wider."], "on_the_method": {"known_error": "We have no test on magnets or on bands as narrow as its electrons' and holes', whose masses depend strongly on the functional and the U, and whose real carriers often hop as small polarons."}}, "run_times": {"this_property": ["r²SCAN+U single point with band energies, 6 runs (10 atoms, 432 k-points, spin-polarised): from 7 s (bands at 3 k-points) to 32 s (bands at 292 k-points) on 16 vCPUs (AMD EPYC), summing to 2.0 min.", "BoltzTraP2, band interpolation and Boltzmann transport (10 atoms, 6 bands, 353 irreducible k-points): 12 s on 4 vCPUs (Intel Xeon).", "Together these used 33 vCPU-minutes."]}}